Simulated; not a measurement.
{"material": "amorphous Sc₀.₈Hf₀.₂O₁.₃₇N₀.₁₅ on GaN", "family": "amorphous insulators on GaN and silicon carbide", "design": {"channel": "GaN", "host": "Sc", "guest": "Hf", "share": 0.2, "nitrogen": 0.1}, "what": "one periodic stack of amorphous Sc₀.₈Hf₀.₂O₁.₃₇N₀.₁₅ and GaN(0001), with two interfaces", "formula": "Ga120Hf9Sc36H18N128O69", "method": "Quenched from the melt with the learned potential PET-MAD, and partly relaxed in r²SCAN with the channel's inner planes held. The barriers use this stack's line-up, HSE06 edges for the channel, and dielectric-dependent PBE0 edges for the vibrating glass. The channel is two mirrored halves, whose backs are capped with hydrogen and face each other across a gap.", "check_against_measurements": {"summary": "Barriers for holes were compared with 18 photoemission values from three groups, mostly of simple oxides on GaN. A change of insulator within one group's values was 0.63 eV off, against 1.03 eV for predicting no change, but among the metal oxides alone it was hardly better than predicting no change. Barriers for electrons failed the same check (1.6 eV off, no better than no change), and oxynitrides, the interface's own dipole and the other properties are unchecked.", "properties": {"barrier for holes": {"bar": "missed, with an error in a change of 0.63 eV, where 0.5 was allowed and predicting no change gives 1.03", "least_change_taken_as_resolved": "0.65 eV"}}, "failed": {"barrier for electrons": "an error in a change of 1.63 eV, against a bar of 0.50 and 1.60 for predicting no change"}}, "known_limit": "Against 12 measured cases on GaN and SiC, ten of this method's conduction edges were within about 0.8 eV, as often high as low. MgO's was about 3 eV too low, and that of an oxide of Al and Ti 1.5 eV too high. So a change in the barrier for electrons between insulators was no better than predicting none.", "caveats": ["By our own rule, a cell is partly crystallised if its cations' strongest Bragg peak is over half a perfect crystal's. Glassy ones have 0.15 to 0.4 of it, and some lie between.", "The hybrid's gaps of these glasses can miss those of real films by about 2 eV either way. Silica's is 9.9 eV against a measured 8.9 (Afanas'ev and Stesmans, 2000), and MgO's barriers on GaN are 2.3 eV for holes and 0.1 for electrons, against a measured 1.2 and 2.8 (Supardan and colleagues, 2019)."], "quench_ps": 13.8, "partly_crystallised": false, "strongest_bragg_peak_of_the_cations": 0.327, "barriers_ev": {"electrons": 1.679, "holes": 0.204}, "r2scan_gap_at_one_k_point_ev": 1.682, "largest_force_left_ev_angstrom": 0.098, "structure_from_learned_potential": {"lattice_angstrom": [[9.567, 5.524, 0.0], [-9.567, 5.524, 0.0], [0.0, 0.0, 46.816]], "sites_fractional": [["Ga", 0.9944, 0.4972, 0.598], ["Ga", 0.1603, 0.8312, 0.5988], ["Ga", 0.9982, 0.0003, 0.5993], ["Ga", 0.1605, 0.3301, 0.601], ["Ga", 0.3281, 0.6652, 0.5981], ["Ga", 0.3311, 0.1644, 0.6008], ["Ga", 0.495, 0.4985, 0.599], ["Ga", 0.6636, 0.8321, 0.5978], ["Ga", 0.4942, 0.9997, 0.5995], ["Ga", 0.6614, 0.3316, 0.5995], ["Ga", 0.8291, 0.6645, 0.5993], ["Ga", 0.8293, 0.1673, 0.5973], ["N", 0.1614, 0.6653, 0.5852], ["N", 0.3281, 0.9979, 0.5863], ["N", 0.1662, 0.1658, 0.586], ["N", 0.3283, 0.498, 0.5857], ["N", 0.496, 0.8332, 0.5858], ["N", 0.4947, 0.3313, 0.5861], ["N", 0.6627, 0.6649, 0.5856], ["N", 0.8313, 0.9995, 0.5855], ["N", 0.6604, 0.1654, 0.5854], ["N", 0.8281, 0.4979, 0.5855], ["N", 0.9947, 0.8316, 0.5855], ["N", 0.9967, 0.3326, 0.5851], ["Ga", 0.1659, 0.6666, 0.5435], ["Ga", 0.3326, 0.0002, 0.5441], ["Ga", 0.1672, 0.1669, 0.5443], ["Ga", 0.3324, 0.4992, 0.544], ["Ga", 0.4994, 0.8335, 0.5438], ["Ga", 0.499, 0.3327, 0.5441], ["Ga", 0.6662, 0.6661, 0.5437], ["Ga", 0.8338, 1.0, 0.5436], ["Ga", 0.6656, 0.1667, 0.5437], ["Ga", 0.8325, 0.4997, 0.5437], ["Ga", 0.9993, 0.8332, 0.5438], ["Ga", 0.0004, 0.3335, 0.5436], ["N", 0.0, 0.5, 0.5302], ["N", 0.1667, 0.8333, 0.5302], ["N", 0.0, 0.0, 0.5302], ["N", 0.1667, 0.3333, 0.5302], ["N", 0.3333, 0.6667, 0.5302], ["N", 0.3333, 0.1667, 0.5302], ["N", 0.5, 0.5, 0.5302], ["N", 0.6667, 0.8333, 0.5302], ["N", 0.5, 0.0, 0.5302], ["N", 0.6667, 0.3333, 0.5302], ["N", 0.8333, 0.6667, 0.5302], ["N", 0.8333, 0.1667, 0.5302], ["Ga", 0.0, 0.5, 0.4884], ["Ga", 0.1667, 0.8333, 0.4884], ["Ga", 0.0, 0.0, 0.4884], ["Ga", 0.1667, 0.3333, 0.4884], ["Ga", 0.3333, 0.6667, 0.4884], ["Ga", 0.3333, 0.1667, 0.4884], ["Ga", 0.5, 0.5, 0.4884], ["Ga", 0.6667, 0.8333, 0.4884], ["Ga", 0.5, 0.0, 0.4884], ["Ga", 0.6667, 0.3333, 0.4884], ["Ga", 0.8333, 0.6667, 0.4884], ["Ga", 0.8333, 0.1667, 0.4884], ["N", 0.1667, 0.6667, 0.4747], ["N", 0.3333, 1.0, 0.4747], ["N", 0.1667, 0.1667, 0.4747], ["N", 0.3333, 0.5, 0.4747], ["N", 0.5, 0.8333, 0.4747], ["N", 0.5, 0.3333, 0.4747], ["N", 0.6667, 0.6667, 0.4747], ["N", 0.8333, 1.0, 0.4747], ["N", 0.6667, 0.1667, 0.4747], ["N", 0.8333, 0.5, 0.4747], ["N", 0.0, 0.8333, 0.4747], ["N", 1.0, 0.3333, 0.4747], ["Ga", 0.1667, 0.6667, 0.4329], ["Ga", 0.3333, 1.0, 0.4329], ["Ga", 0.1667, 0.1667, 0.4329], ["Ga", 0.3333, 0.5, 0.4329], ["Ga", 0.5, 0.8333, 0.4329], ["Ga", 0.5, 0.3333, 0.4329], ["Ga", 0.6667, 0.6667, 0.4329], ["Ga", 0.8333, 1.0, 0.4329], ["Ga", 0.6667, 0.1667, 0.4329], ["Ga", 0.8333, 0.5, 0.4329], ["Ga", 0.0, 0.8333, 0.4329], ["Ga", 1.0, 0.3333, 0.4329], ["N", 0.0, 0.5, 0.4192], ["N", 0.1667, 0.8333, 0.4192], ["N", 0.0, 0.0, 0.4192], ["N", 0.1667, 0.3333, 0.4192], ["N", 0.3333, 0.6667, 0.4192], ["N", 0.3333, 0.1667, 0.4192], ["N", 0.5, 0.5, 0.4192], ["N", 0.6667, 0.8333, 0.4192], ["N", 0.5, 0.0, 0.4192], ["N", 0.6667, 0.3333, 0.4192], ["N", 0.8333, 0.6667, 0.4192], ["N", 0.8333, 0.1667, 0.4192], ["Ga", 0.0, 0.5, 0.3774], ["Ga", 0.1667, 0.8333, 0.3774], ["Ga", 0.0, 0.0, 0.3774], ["Ga", 0.1667, 0.3333, 0.3774], ["Ga", 0.3333, 0.6667, 0.3774], ["Ga", 0.3333, 0.1667, 0.3774], ["Ga", 0.5, 0.5, 0.3774], ["Ga", 0.6667, 0.8333, 0.3774], ["Ga", 0.5, 0.0, 0.3774], ["Ga", 0.6667, 0.3333, 0.3774], ["Ga", 0.8333, 0.6667, 0.3774], ["Ga", 0.8333, 0.1667, 0.3774], ["N", 0.1667, 0.6667, 0.3637], ["N", 0.3333, 1.0, 0.3637], ["N", 0.1667, 0.1667, 0.3637], ["N", 0.3333, 0.5, 0.3637], ["N", 0.5, 0.8333, 0.3637], ["N", 0.5, 0.3333, 0.3637], ["N", 0.6667, 0.6667, 0.3637], ["N", 0.8333, 1.0, 0.3637], ["N", 0.6667, 0.1667, 0.3637], ["N", 0.8333, 0.5, 0.3637], ["N", 0.0, 0.8333, 0.3637], ["N", 1.0, 0.3333, 0.3637], ["H", 0.3333, 1.0, 0.342], ["H", 0.1667, 0.1667, 0.342], ["H", 0.3333, 0.5, 0.342], ["H", 0.5, 0.8333, 0.342], ["H", 0.6667, 0.6667, 0.342], ["H", 0.6667, 0.1667, 0.342], ["H", 0.8333, 0.5, 0.342], ["H", 0.0, 0.8333, 0.342], ["H", 1.0, 0.3333, 0.342], ["Ga", 0.0047, 0.5019, 0.0027], ["Ga", 0.1723, 0.8338, 0.9996], ["Ga", 0.0051, 0.9994, 0.9983], ["Ga", 0.1736, 0.3329, 0.0024], ["Ga", 0.3394, 0.667, 0.0], ["Ga", 0.3364, 0.1669, 0.9996], ["Ga", 0.5044, 0.495, 0.9979], ["Ga", 0.6716, 0.8322, 0.0001], ["Ga", 0.5006, 0.9955, 0.001], ["Ga", 0.6689, 0.3337, 0.9999], ["Ga", 0.8371, 0.6666, 0.0002], ["Ga", 0.8367, 0.1645, 0.002], ["N", 0.1734, 0.6691, 0.014], ["N", 0.3355, 0.0, 0.0135], ["N", 0.1682, 0.1634, 0.0141], ["N", 0.3404, 0.5007, 0.0137], ["N", 0.506, 0.8331, 0.0144], ["N", 0.5023, 0.3308, 0.0138], ["N", 0.6693, 0.6632, 0.0135], ["N", 0.8388, 0.9986, 0.0134], ["N", 0.6685, 0.1661, 0.0135], ["N", 0.8352, 0.4995, 0.0139], ["N", 0.0042, 0.8323, 0.0131], ["N", 0.0042, 0.3332, 0.0143], ["Ga", 0.1685, 0.6679, 0.0557], ["Ga", 0.3335, 0.0003, 0.0554], ["Ga", 0.1666, 0.1654, 0.0556], ["Ga", 0.3352, 0.5008, 0.0554], ["Ga", 0.501, 0.8333, 0.0557], ["Ga", 0.5001, 0.3334, 0.0553], ["Ga", 0.6665, 0.6657, 0.0552], ["Ga", 0.8343, 0.9992, 0.0554], ["Ga", 0.6666, 0.1669, 0.0555], ["Ga", 0.8329, 0.5, 0.0557], ["Ga", 0.0006, 0.8334, 0.0551], ["Ga", 0.0007, 0.3333, 0.0561], ["N", 0.0, 0.5, 0.0691], ["N", 0.1667, 0.8333, 0.0691], ["N", 0.0, 0.0, 0.0691], ["N", 0.1667, 0.3333, 0.0691], ["N", 0.3333, 0.6667, 0.0691], ["N", 0.3333, 0.1667, 0.0691], ["N", 0.5, 0.5, 0.0691], ["N", 0.6667, 0.8333, 0.0691], ["N", 0.5, 0.0, 0.0691], ["N", 0.6667, 0.3333, 0.0691], ["N", 0.8333, 0.6667, 0.0691], ["N", 0.8333, 0.1667, 0.0691], ["Ga", 0.0, 0.5, 0.111], ["Ga", 0.1667, 0.8333, 0.111], ["Ga", 0.0, 0.0, 0.111], ["Ga", 0.1667, 0.3333, 0.111], ["Ga", 0.3333, 0.6667, 0.111], ["Ga", 0.3333, 0.1667, 0.111], ["Ga", 0.5, 0.5, 0.111], ["Ga", 0.6667, 0.8333, 0.111], ["Ga", 0.5, 0.0, 0.111], ["Ga", 0.6667, 0.3333, 0.111], ["Ga", 0.8333, 0.6667, 0.111], ["Ga", 0.8333, 0.1667, 0.111], ["N", 0.1667, 0.6667, 0.1246], ["N", 0.3333, 1.0, 0.1246], ["N", 0.1667, 0.1667, 0.1246], ["N", 0.3333, 0.5, 0.1246], ["N", 0.5, 0.8333, 0.1246], ["N", 0.5, 0.3333, 0.1246], ["N", 0.6667, 0.6667, 0.1246], ["N", 0.8333, 1.0, 0.1246], ["N", 0.6667, 0.1667, 0.1246], ["N", 0.8333, 0.5, 0.1246], ["N", 0.0, 0.8333, 0.1246], ["N", 1.0, 0.3333, 0.1246], ["Ga", 0.1667, 0.6667, 0.1664], ["Ga", 0.3333, 1.0, 0.1664], ["Ga", 0.1667, 0.1667, 0.1664], ["Ga", 0.3333, 0.5, 0.1664], ["Ga", 0.5, 0.8333, 0.1664], ["Ga", 0.5, 0.3333, 0.1664], ["Ga", 0.6667, 0.6667, 0.1664], ["Ga", 0.8333, 1.0, 0.1664], ["Ga", 0.6667, 0.1667, 0.1664], ["Ga", 0.8333, 0.5, 0.1664], ["Ga", 0.0, 0.8333, 0.1664], ["Ga", 1.0, 0.3333, 0.1664], ["N", 0.0, 0.5, 0.1801], ["N", 0.1667, 0.8333, 0.1801], ["N", 0.0, 0.0, 0.1801], ["N", 0.1667, 0.3333, 0.1801], ["N", 0.3333, 0.6667, 0.1801], ["N", 0.3333, 0.1667, 0.1801], ["N", 0.5, 0.5, 0.1801], ["N", 0.6667, 0.8333, 0.1801], ["N", 0.5, 0.0, 0.1801], ["N", 0.6667, 0.3333, 0.1801], ["N", 0.8333, 0.6667, 0.1801], ["N", 0.8333, 0.1667, 0.1801], ["Ga", 0.0, 0.5, 0.2219], ["Ga", 0.1667, 0.8333, 0.2219], ["Ga", 0.0, 0.0, 0.2219], ["Ga", 0.1667, 0.3333, 0.2219], ["Ga", 0.3333, 0.6667, 0.2219], ["Ga", 0.3333, 0.1667, 0.2219], ["Ga", 0.5, 0.5, 0.2219], ["Ga", 0.6667, 0.8333, 0.2219], ["Ga", 0.5, 0.0, 0.2219], ["Ga", 0.6667, 0.3333, 0.2219], ["Ga", 0.8333, 0.6667, 0.2219], ["Ga", 0.8333, 0.1667, 0.2219], ["N", 0.1667, 0.6667, 0.2356], ["N", 0.3333, 1.0, 0.2356], ["N", 0.1667, 0.1667, 0.2356], ["N", 0.3333, 0.5, 0.2356], ["N", 0.5, 0.8333, 0.2356], ["N", 0.5, 0.3333, 0.2356], ["N", 0.6667, 0.6667, 0.2356], ["N", 0.8333, 1.0, 0.2356], ["N", 0.6667, 0.1667, 0.2356], ["N", 0.8333, 0.5, 0.2356], ["N", 0.0, 0.8333, 0.2356], ["N", 1.0, 0.3333, 0.2356], ["H", 0.3333, 1.0, 0.2574], ["H", 0.1667, 0.1667, 0.2574], ["H", 0.3333, 0.5, 0.2574], ["H", 0.5, 0.8333, 0.2574], ["H", 0.6667, 0.6667, 0.2574], ["H", 0.6667, 0.1667, 0.2574], ["H", 0.8333, 0.5, 0.2574], ["H", 0.0, 0.8333, 0.2574], ["H", 1.0, 0.3333, 0.2574], ["Sc", 0.8156, 0.4759, 0.6627], ["N", 0.7137, 0.4664, 0.7432], ["O", 0.8835, 0.5112, 0.9079], ["O", 0.153, 0.9686, 0.6888], ["Sc", 0.9926, 0.2499, 0.7654], ["O", 0.3549, 0.7828, 0.7476], ["O", 0.09, 0.147, 0.7456], ["O", 0.8389, 0.1766, 0.9621], ["O", 0.7228, 0.1856, 0.9051], ["O", 0.8702, 0.3255, 0.7471], ["Sc", 0.6645, 0.1594, 0.9454], ["Hf", 0.1511, 0.6583, 0.6605], ["N", 0.3987, 0.0829, 0.8464], ["N", 0.6491, 0.7111, 0.8524], ["Sc", 0.3586, 0.8497, 0.9326], ["O", 0.5725, 0.9812, 0.8579], ["Hf", 0.1214, 0.8302, 0.7249], ["N", 0.1487, 0.3182, 0.6407], ["Sc", 0.2364, 0.1664, 0.7742], ["O", 0.1872, 0.1564, 0.9068], ["O", 0.2637, 0.8056, 0.6923], ["O", 0.1468, 0.429, 0.7428], ["O", 0.1846, 0.8321, 0.8576], ["Hf", 0.8585, 0.3463, 0.8788], ["O", 0.0484, 0.6362, 0.7472], ["Sc", 0.3111, 0.3263, 0.9366], ["O", 0.3897, 0.7089, 0.8616], ["O", 0.4819, 0.6645, 0.6871], ["O", 0.3311, 0.8355, 0.8011], ["O", 0.6743, 0.3343, 0.9596], ["Sc", 0.1721, 0.1636, 0.6613], ["O", 0.4255, 0.1722, 0.7848], ["Sc", 0.2178, 0.5299, 0.8898], ["O", 0.4795, 0.1977, 0.6952], ["Sc", 0.8763, 0.827, 0.8691], ["Sc", 0.2243, 0.321, 0.7214], ["O", 0.4891, 0.4168, 0.8323], ["O", 0.2335, 0.9781, 0.7526], ["O", 0.0197, 0.4456, 0.7943], ["Sc", 0.5229, 0.26, 0.8221], ["O", 0.8259, 0.6658, 0.6391], ["O", 0.6592, 0.836, 0.638], ["O", 0.6691, 0.5147, 0.684], ["Sc", 0.6916, 0.5059, 0.9366], ["O", 0.2477, 0.4162, 0.8585], ["O", 0.3018, 0.6537, 0.638], ["Sc", 0.4012, 0.9771, 0.7685], ["O", 0.3537, 0.5039, 0.9139], ["O", 0.0521, 0.5102, 0.8608], ["O", 0.8131, 0.1627, 0.6368], ["Sc", 0.0119, 0.4764, 0.7197], ["O", 0.0023, 0.8203, 0.9074], ["Hf", 0.106, 0.3855, 0.8257], ["O", 0.502, 0.9939, 0.9615], ["O", 0.0412, 0.0122, 0.8586], ["Sc", 0.038, 0.6714, 0.8779], ["O", 0.1517, 0.5011, 0.6858], ["Sc", 0.4226, 0.7833, 0.7088], ["Sc", 0.9242, 0.0078, 0.7171], ["Sc", 0.9824, 0.8338, 0.6619], ["O", 0.5678, 0.1169, 0.7461], ["O", 0.3685, 0.6893, 0.9613], ["O", 0.8079, 0.0768, 0.6887], ["O", 0.8499, 0.6625, 0.9591], ["Sc", 0.0118, 0.3389, 0.9467], ["O", 0.7204, 0.4333, 0.8061], ["Sc", 0.5295, 0.2822, 0.74], ["O", 0.9848, 0.5001, 0.6386], ["O", 0.3172, 0.1701, 0.9604], ["O", 0.9766, 0.6487, 0.6897], ["O", 0.4919, 0.5063, 0.6391], ["Sc", 0.8475, 0.4668, 0.774], ["O", 0.3619, 0.3105, 0.7469], ["Sc", 0.3737, 0.0188, 0.6735], ["O", 0.8272, 0.0694, 0.7446], ["Sc", 0.7054, 0.5229, 0.8425], ["O", 0.8174, 0.8116, 0.6879], ["O", 0.8936, 0.6715, 0.8529], ["O", 0.146, 0.8155, 0.6388], ["Sc", 0.0109, 0.1459, 0.8825], ["O", 0.1828, 0.835, 0.9589], ["Hf", 0.4281, 0.5606, 0.8387], ["O", 0.0625, 0.1894, 0.6934], ["Hf", 0.6102, 0.8426, 0.8768], ["O", 0.4958, 0.0033, 0.6396], ["Hf", 0.5089, 0.6566, 0.939], ["N", 0.3021, 0.5489, 0.8067], ["O", 0.0152, 0.5059, 0.9632], ["O", 0.0087, 0.9789, 0.9589], ["Sc", 0.8457, 0.8408, 0.935], ["N", 0.3571, 0.0128, 0.9076], ["Sc", 0.0221, 0.6561, 0.9388], ["O", 0.1787, 0.6757, 0.9112], ["O", 0.3429, 0.161, 0.6418], ["Hf", 0.662, 0.9963, 0.6582], ["Sc", 0.9696, 0.274, 0.6665], ["O", 0.1079, 0.2402, 0.7992], ["O", 0.3342, 0.3469, 0.6843], ["Sc", 0.2246, 0.622, 0.7772], ["Sc", 0.7962, 0.6315, 0.7179], ["O", 0.014, 0.998, 0.6388], ["Sc", 0.2293, 0.0252, 0.873], ["N", 0.5093, 0.4823, 0.9572], ["N", 0.6815, 0.3303, 0.8606], ["O", 0.9466, 0.8273, 0.7336], ["Sc", 0.3176, 0.4951, 0.6608], ["O", 0.5406, 0.9743, 0.6933], ["O", 0.0396, 0.3374, 0.9057], ["O", 0.6854, 0.817, 0.961], ["O", 0.8219, 0.951, 0.8946], ["O", 0.9398, 0.2384, 0.854], ["Sc", 0.542, 0.1298, 0.88], ["Sc", 0.733, 0.1537, 0.722], ["Sc", 0.4999, 0.3398, 0.6654], ["O", 0.6553, 0.3438, 0.639], ["O", 0.856, 0.347, 0.6901], ["O", 0.1717, 0.3316, 0.9626], ["Sc", 0.6495, 0.6768, 0.6642], ["Hf", 0.3661, 0.8767, 0.8418], ["O", 0.51, 0.8132, 0.9134], ["Sc", 0.1912, 0.0097, 0.9358], ["O", 0.6826, 0.6659, 0.9151]]}, "structure_after_r2scan": {"lattice_angstrom": [[9.567, 5.524, 0.0], [-9.567, 5.524, 0.0], [0.0, 0.0, 46.816]], "sites_fractional": [["Ga", 0.9961, 0.4995, 0.5985], ["Ga", 0.162, 0.8334, 0.5989], ["Ga", 0.0001, 0.0026, 0.5992], ["Ga", 0.1621, 0.3325, 0.6011], ["Ga", 0.3296, 0.6676, 0.5983], ["Ga", 0.3333, 0.1668, 0.6008], ["Ga", 0.4969, 0.5013, 0.5991], ["Ga", 0.6654, 0.8345, 0.5978], ["Ga", 0.4959, 0.0018, 0.5996], ["Ga", 0.6634, 0.334, 0.5999], ["Ga", 0.8308, 0.6668, 0.5994], ["Ga", 0.8308, 0.1694, 0.5973], ["N", 0.1627, 0.6671, 0.5853], ["N", 0.3297, 1.0, 0.5862], ["N", 0.1682, 0.1682, 0.586], ["N", 0.3301, 0.5007, 0.5858], ["N", 0.4975, 0.8352, 0.5858], ["N", 0.4968, 0.3339, 0.5862], ["N", 0.6645, 0.6672, 0.5856], ["N", 0.8331, 0.0019, 0.5854], ["N", 0.6619, 0.1677, 0.5853], ["N", 0.83, 0.5002, 0.5856], ["N", 0.9965, 0.8337, 0.5855], ["N", 0.9979, 0.335, 0.5852], ["Ga", 0.166, 0.6667, 0.5437], ["Ga", 0.3329, 0.0004, 0.5442], ["Ga", 0.1675, 0.1673, 0.5444], ["Ga", 0.3325, 0.4995, 0.5442], ["Ga", 0.4994, 0.8337, 0.5439], ["Ga", 0.4993, 0.3331, 0.5443], ["Ga", 0.6665, 0.6663, 0.5439], ["Ga", 0.8339, 0.0003, 0.5437], ["Ga", 0.6657, 0.167, 0.5438], ["Ga", 0.8328, 0.4999, 0.544], ["Ga", 0.9994, 0.8333, 0.5439], ["Ga", 0.0006, 0.3339, 0.5438], ["N", 0.0, 0.5, 0.5302], ["N", 0.1667, 0.8333, 0.5302], ["N", 0.0, 0.0, 0.5302], ["N", 0.1667, 0.3333, 0.5302], ["N", 0.3333, 0.6667, 0.5302], ["N", 0.3333, 0.1667, 0.5302], ["N", 0.5, 0.5, 0.5302], ["N", 0.6667, 0.8333, 0.5302], ["N", 0.5, 0.0, 0.5302], ["N", 0.6667, 0.3333, 0.5302], ["N", 0.8333, 0.6667, 0.5302], ["N", 0.8333, 0.1667, 0.5302], ["Ga", 0.0, 0.5, 0.4884], ["Ga", 0.1667, 0.8333, 0.4884], ["Ga", 0.0, 0.0, 0.4884], ["Ga", 0.1667, 0.3333, 0.4884], ["Ga", 0.3333, 0.6667, 0.4884], ["Ga", 0.3333, 0.1667, 0.4884], ["Ga", 0.5, 0.5, 0.4884], ["Ga", 0.6667, 0.8333, 0.4884], ["Ga", 0.5, 0.0, 0.4884], ["Ga", 0.6667, 0.3333, 0.4884], ["Ga", 0.8333, 0.6667, 0.4884], ["Ga", 0.8333, 0.1667, 0.4884], ["N", 0.1667, 0.6667, 0.4747], ["N", 0.3333, 1.0, 0.4747], ["N", 0.1667, 0.1667, 0.4747], ["N", 0.3333, 0.5, 0.4747], ["N", 0.5, 0.8333, 0.4747], ["N", 0.5, 0.3333, 0.4747], ["N", 0.6667, 0.6667, 0.4747], ["N", 0.8333, 1.0, 0.4747], ["N", 0.6667, 0.1667, 0.4747], ["N", 0.8333, 0.5, 0.4747], ["N", 0.0, 0.8333, 0.4747], ["N", 1.0, 0.3333, 0.4747], ["Ga", 0.1667, 0.6667, 0.4329], ["Ga", 0.3333, 1.0, 0.4329], ["Ga", 0.1667, 0.1667, 0.4329], ["Ga", 0.3333, 0.5, 0.4329], ["Ga", 0.5, 0.8333, 0.4329], ["Ga", 0.5, 0.3333, 0.4329], ["Ga", 0.6667, 0.6667, 0.4329], ["Ga", 0.8333, 1.0, 0.4329], ["Ga", 0.6667, 0.1667, 0.4329], ["Ga", 0.8333, 0.5, 0.4329], ["Ga", 0.0, 0.8333, 0.4329], ["Ga", 1.0, 0.3333, 0.4329], ["N", 0.0, 0.5, 0.4192], ["N", 0.1667, 0.8333, 0.4192], ["N", 0.0, 0.0, 0.4192], ["N", 0.1667, 0.3333, 0.4192], ["N", 0.3333, 0.6667, 0.4192], ["N", 0.3333, 0.1667, 0.4192], ["N", 0.5, 0.5, 0.4192], ["N", 0.6667, 0.8333, 0.4192], ["N", 0.5, 0.0, 0.4192], ["N", 0.6667, 0.3333, 0.4192], ["N", 0.8333, 0.6667, 0.4192], ["N", 0.8333, 0.1667, 0.4192], ["Ga", 0.0, 0.5, 0.3774], ["Ga", 0.1667, 0.8333, 0.3774], ["Ga", 0.0, 0.0, 0.3774], ["Ga", 0.1667, 0.3333, 0.3774], ["Ga", 0.3333, 0.6667, 0.3774], ["Ga", 0.3333, 0.1667, 0.3774], ["Ga", 0.5, 0.5, 0.3774], ["Ga", 0.6667, 0.8333, 0.3774], ["Ga", 0.5, 0.0, 0.3774], ["Ga", 0.6667, 0.3333, 0.3774], ["Ga", 0.8333, 0.6667, 0.3774], ["Ga", 0.8333, 0.1667, 0.3774], ["N", 0.1667, 0.6667, 0.3637], ["N", 0.3333, 1.0, 0.3637], ["N", 0.1667, 0.1667, 0.3637], ["N", 0.3333, 0.5, 0.3637], ["N", 0.5, 0.8333, 0.3637], ["N", 0.5, 0.3333, 0.3637], ["N", 0.6667, 0.6667, 0.3637], ["N", 0.8333, 1.0, 0.3637], ["N", 0.6667, 0.1667, 0.3637], ["N", 0.8333, 0.5, 0.3637], ["N", 0.0, 0.8333, 0.3637], ["N", 1.0, 0.3333, 0.3637], ["H", 0.3333, 1.0, 0.342], ["H", 0.1667, 0.1667, 0.342], ["H", 0.3333, 0.5, 0.342], ["H", 0.5, 0.8333, 0.342], ["H", 0.6667, 0.6667, 0.342], ["H", 0.6667, 0.1667, 0.342], ["H", 0.8333, 0.5, 0.342], ["H", 0.0, 0.8333, 0.342], ["H", 1.0, 0.3333, 0.342], ["Ga", 0.0039, 0.5026, 0.0024], ["Ga", 0.172, 0.8348, 0.9992], ["Ga", 0.0043, 0.9995, 0.9982], ["Ga", 0.1718, 0.3332, 0.002], ["Ga", 0.3388, 0.6676, 0.9997], ["Ga", 0.3351, 0.1676, 0.9994], ["Ga", 0.5033, 0.4955, 0.9978], ["Ga", 0.6709, 0.8323, 0.9999], ["Ga", 0.5, 0.9958, 0.001], ["Ga", 0.6682, 0.3342, 0.9997], ["Ga", 0.8365, 0.6672, 0.9998], ["Ga", 0.8353, 0.1649, 0.0017], ["N", 0.1729, 0.6698, 0.0138], ["N", 0.335, 0.0008, 0.0134], ["N", 0.1673, 0.1641, 0.014], ["N", 0.3389, 0.5008, 0.0136], ["N", 0.5056, 0.8333, 0.0143], ["N", 0.5017, 0.3309, 0.0137], ["N", 0.6691, 0.6638, 0.0134], ["N", 0.8381, 0.9993, 0.0133], ["N", 0.6678, 0.1667, 0.0135], ["N", 0.8347, 0.5001, 0.0138], ["N", 0.0039, 0.8326, 0.013], ["N", 0.003, 0.3336, 0.0142], ["Ga", 0.1684, 0.6681, 0.0554], ["Ga", 0.3333, 0.0004, 0.0552], ["Ga", 0.1664, 0.1656, 0.0554], ["Ga", 0.335, 0.5008, 0.0551], ["Ga", 0.501, 0.8333, 0.0555], ["Ga", 0.4999, 0.3333, 0.0551], ["Ga", 0.6665, 0.6657, 0.0549], ["Ga", 0.8342, 0.9993, 0.0551], ["Ga", 0.6664, 0.1669, 0.0554], ["Ga", 0.8328, 0.5001, 0.0555], ["Ga", 0.0005, 0.8333, 0.0549], ["Ga", 0.0006, 0.3333, 0.0559], ["N", 0.0, 0.5, 0.0691], ["N", 0.1667, 0.8333, 0.0691], ["N", 0.0, 0.0, 0.0691], ["N", 0.1667, 0.3333, 0.0691], ["N", 0.3333, 0.6667, 0.0691], ["N", 0.3333, 0.1667, 0.0691], ["N", 0.5, 0.5, 0.0691], ["N", 0.6667, 0.8333, 0.0691], ["N", 0.5, 0.0, 0.0691], ["N", 0.6667, 0.3333, 0.0691], ["N", 0.8333, 0.6667, 0.0691], ["N", 0.8333, 0.1667, 0.0691], ["Ga", 0.0, 0.5, 0.111], ["Ga", 0.1667, 0.8333, 0.111], ["Ga", 0.0, 0.0, 0.111], ["Ga", 0.1667, 0.3333, 0.111], ["Ga", 0.3333, 0.6667, 0.111], ["Ga", 0.3333, 0.1667, 0.111], ["Ga", 0.5, 0.5, 0.111], ["Ga", 0.6667, 0.8333, 0.111], ["Ga", 0.5, 0.0, 0.111], ["Ga", 0.6667, 0.3333, 0.111], ["Ga", 0.8333, 0.6667, 0.111], ["Ga", 0.8333, 0.1667, 0.111], ["N", 0.1667, 0.6667, 0.1246], ["N", 0.3333, 1.0, 0.1246], ["N", 0.1667, 0.1667, 0.1246], ["N", 0.3333, 0.5, 0.1246], ["N", 0.5, 0.8333, 0.1246], ["N", 0.5, 0.3333, 0.1246], ["N", 0.6667, 0.6667, 0.1246], ["N", 0.8333, 1.0, 0.1246], ["N", 0.6667, 0.1667, 0.1246], ["N", 0.8333, 0.5, 0.1246], ["N", 0.0, 0.8333, 0.1246], ["N", 1.0, 0.3333, 0.1246], ["Ga", 0.1667, 0.6667, 0.1664], ["Ga", 0.3333, 1.0, 0.1664], ["Ga", 0.1667, 0.1667, 0.1664], ["Ga", 0.3333, 0.5, 0.1664], ["Ga", 0.5, 0.8333, 0.1664], ["Ga", 0.5, 0.3333, 0.1664], ["Ga", 0.6667, 0.6667, 0.1664], ["Ga", 0.8333, 1.0, 0.1664], ["Ga", 0.6667, 0.1667, 0.1664], ["Ga", 0.8333, 0.5, 0.1664], ["Ga", 0.0, 0.8333, 0.1664], ["Ga", 1.0, 0.3333, 0.1664], ["N", 0.0, 0.5, 0.1801], ["N", 0.1667, 0.8333, 0.1801], ["N", 0.0, 0.0, 0.1801], ["N", 0.1667, 0.3333, 0.1801], ["N", 0.3333, 0.6667, 0.1801], ["N", 0.3333, 0.1667, 0.1801], ["N", 0.5, 0.5, 0.1801], ["N", 0.6667, 0.8333, 0.1801], ["N", 0.5, 0.0, 0.1801], ["N", 0.6667, 0.3333, 0.1801], ["N", 0.8333, 0.6667, 0.1801], ["N", 0.8333, 0.1667, 0.1801], ["Ga", 0.0, 0.5, 0.2219], ["Ga", 0.1667, 0.8333, 0.2219], ["Ga", 0.0, 0.0, 0.2219], ["Ga", 0.1667, 0.3333, 0.2219], ["Ga", 0.3333, 0.6667, 0.2219], ["Ga", 0.3333, 0.1667, 0.2219], ["Ga", 0.5, 0.5, 0.2219], ["Ga", 0.6667, 0.8333, 0.2219], ["Ga", 0.5, 0.0, 0.2219], ["Ga", 0.6667, 0.3333, 0.2219], ["Ga", 0.8333, 0.6667, 0.2219], ["Ga", 0.8333, 0.1667, 0.2219], ["N", 0.1667, 0.6667, 0.2356], ["N", 0.3333, 1.0, 0.2356], ["N", 0.1667, 0.1667, 0.2356], ["N", 0.3333, 0.5, 0.2356], ["N", 0.5, 0.8333, 0.2356], ["N", 0.5, 0.3333, 0.2356], ["N", 0.6667, 0.6667, 0.2356], ["N", 0.8333, 1.0, 0.2356], ["N", 0.6667, 0.1667, 0.2356], ["N", 0.8333, 0.5, 0.2356], ["N", 0.0, 0.8333, 0.2356], ["N", 1.0, 0.3333, 0.2356], ["H", 0.3333, 1.0, 0.2574], ["H", 0.1667, 0.1667, 0.2574], ["H", 0.3333, 0.5, 0.2574], ["H", 0.5, 0.8333, 0.2574], ["H", 0.6667, 0.6667, 0.2574], ["H", 0.6667, 0.1667, 0.2574], ["H", 0.8333, 0.5, 0.2574], ["H", 0.0, 0.8333, 0.2574], ["H", 1.0, 0.3333, 0.2574], ["Sc", 0.8197, 0.4808, 0.6633], ["N", 0.7255, 0.4723, 0.7425], ["O", 0.8867, 0.5142, 0.9076], ["O", 0.1559, 0.9754, 0.6884], ["Sc", 0.9974, 0.2465, 0.7645], ["O", 0.3664, 0.793, 0.7477], ["O", 0.0955, 0.1462, 0.7451], ["O", 0.8352, 0.1793, 0.9619], ["O", 0.7263, 0.1915, 0.9047], ["O", 0.8769, 0.3285, 0.7483], ["Sc", 0.6606, 0.16, 0.9446], ["Hf", 0.154, 0.6637, 0.661], ["N", 0.4026, 0.0861, 0.8458], ["N", 0.6535, 0.7167, 0.8523], ["Sc", 0.3591, 0.8529, 0.9321], ["O", 0.5765, 0.9849, 0.8569], ["Hf", 0.1266, 0.8372, 0.7245], ["N", 0.152, 0.3235, 0.6407], ["Sc", 0.243, 0.1685, 0.7737], ["O", 0.1866, 0.1589, 0.9068], ["O", 0.2681, 0.8133, 0.6923], ["O", 0.1471, 0.4232, 0.7419], ["O", 0.1898, 0.8376, 0.8581], ["Hf", 0.8619, 0.3515, 0.8782], ["O", 0.0583, 0.6449, 0.746], ["Sc", 0.3082, 0.3279, 0.9364], ["O", 0.3927, 0.7124, 0.8619], ["O", 0.4882, 0.6737, 0.6864], ["O", 0.3298, 0.8406, 0.8008], ["O", 0.6738, 0.3357, 0.9595], ["Sc", 0.1766, 0.1681, 0.6611], ["O", 0.431, 0.1772, 0.7843], ["Sc", 0.2203, 0.5349, 0.8892], ["O", 0.4827, 0.2037, 0.6951], ["Sc", 0.8784, 0.8331, 0.8679], ["Sc", 0.2286, 0.3213, 0.721], ["O", 0.4944, 0.4222, 0.8321], ["O", 0.2397, 0.9841, 0.7521], ["O", 0.034, 0.4694, 0.7947], ["Sc", 0.529, 0.2656, 0.8217], ["O", 0.8289, 0.6702, 0.639], ["O", 0.6645, 0.8417, 0.6378], ["O", 0.673, 0.5203, 0.6839], ["Sc", 0.6897, 0.5075, 0.9365], ["O", 0.2499, 0.4208, 0.8577], ["O", 0.3039, 0.659, 0.6379], ["Sc", 0.4083, 0.9846, 0.7682], ["O", 0.3532, 0.5057, 0.9137], ["O", 0.056, 0.516, 0.8605], ["O", 0.8148, 0.1664, 0.6366], ["Sc", 0.0189, 0.4785, 0.7206], ["O", 0.0025, 0.8223, 0.9076], ["Hf", 0.1108, 0.3942, 0.825], ["O", 0.5013, 0.9951, 0.9617], ["O", 0.0458, 0.0185, 0.8582], ["Sc", 0.0395, 0.676, 0.8776], ["O", 0.1608, 0.512, 0.6862], ["Sc", 0.4261, 0.7893, 0.7087], ["Sc", 0.9293, 0.0106, 0.7164], ["Sc", 0.9864, 0.8385, 0.6617], ["O", 0.5754, 0.1255, 0.7458], ["O", 0.3677, 0.6892, 0.9611], ["O", 0.8114, 0.0811, 0.6883], ["O", 0.8484, 0.6626, 0.959], ["Sc", 0.0077, 0.3406, 0.9458], ["O", 0.7259, 0.4348, 0.8059], ["Sc", 0.5368, 0.2892, 0.74], ["O", 0.988, 0.5041, 0.6388], ["O", 0.3131, 0.1711, 0.9604], ["O", 0.9803, 0.6564, 0.6888], ["O", 0.4951, 0.5118, 0.639], ["Sc", 0.8559, 0.4729, 0.7742], ["O", 0.3678, 0.3147, 0.7467], ["Sc", 0.3794, 0.0249, 0.6734], ["O", 0.8322, 0.0718, 0.7438], ["Sc", 0.7091, 0.5267, 0.842], ["O", 0.8221, 0.8183, 0.6874], ["O", 0.8963, 0.6773, 0.8525], ["O", 0.1506, 0.8209, 0.6387], ["Sc", 0.0139, 0.1511, 0.8818], ["O", 0.1829, 0.8377, 0.9587], ["Hf", 0.4328, 0.5651, 0.8386], ["O", 0.0658, 0.1925, 0.6928], ["Hf", 0.6123, 0.8471, 0.8765], ["O", 0.4996, 0.0077, 0.6394], ["Hf", 0.5082, 0.6589, 0.9384], ["N", 0.309, 0.5574, 0.8066], ["O", 0.0136, 0.5077, 0.963], ["O", 0.0069, 0.9786, 0.9589], ["Sc", 0.845, 0.8426, 0.9344], ["N", 0.3621, 0.0198, 0.9075], ["Sc", 0.0223, 0.6588, 0.9382], ["O", 0.1801, 0.6795, 0.911], ["O", 0.3479, 0.1667, 0.6415], ["Hf", 0.6648, 0.0001, 0.6582], ["Sc", 0.971, 0.2758, 0.6665], ["O", 0.1113, 0.2466, 0.7986], ["O", 0.3377, 0.3522, 0.6838], ["Sc", 0.2338, 0.6388, 0.7788], ["Sc", 0.8027, 0.6377, 0.7177], ["O", 0.0185, 0.0028, 0.6384], ["Sc", 0.2343, 0.0317, 0.8725], ["N", 0.5077, 0.4841, 0.9573], ["N", 0.6834, 0.3355, 0.8607], ["O", 0.952, 0.8332, 0.7334], ["Sc", 0.3214, 0.5021, 0.661], ["O", 0.5444, 0.9811, 0.6933], ["O", 0.0413, 0.3409, 0.9051], ["O", 0.6848, 0.8165, 0.9609], ["O", 0.8235, 0.9538, 0.8943], ["O", 0.9434, 0.2446, 0.8532], ["Sc", 0.5465, 0.1336, 0.8792], ["Sc", 0.7397, 0.1605, 0.722], ["Sc", 0.504, 0.3458, 0.6654], ["O", 0.6601, 0.35, 0.639], ["O", 0.8631, 0.352, 0.6905], ["O", 0.1665, 0.3319, 0.9623], ["Sc", 0.6543, 0.6821, 0.664], ["Hf", 0.3687, 0.8791, 0.8416], ["O", 0.5121, 0.8185, 0.9135], ["Sc", 0.1887, 0.0112, 0.9353], ["O", 0.6811, 0.6663, 0.9152]]}, "definitions": "The barrier for holes is the channel's valence edge less the insulator's, and that for electrons is the insulator's conduction edge less the channel's. By our own rule, the glass's valence edge passes over one filled level for every 20 anions, which in oxides usually puts it 0.2 to 0.7 eV under the highest, and with nitrogen can put it further. Its conduction edge passes over up to as many empty levels that are spread over fewer than ten atoms.", "run_times": ["r²SCAN and HSE06 on the channel's crystal (4 atoms): 11 s on 16 vCPUs (Intel Xeon).", "melt, quench and vibrations of the glass with PET-MAD, 6 runs (101 atoms): 1,634 to 2,618 s each on 4 vCPUs (AMD EPYC).", "r²SCAN relaxation of the glass in the DFT code, 6 runs (101 atoms): 165 to 549 s each on 16 vCPUs (Intel Xeon).", "levels of the glass in the DFT code, once with HSE06 and twice with dielectric-dependent PBE0, 6 runs (101 atoms): 316 to 961 s each on 16 vCPUs (Intel Xeon).", "melt and quench of the insulator on the channel with PET-MAD, 10 runs (290 atoms): 712 to 1,581 s each on 16 vCPUs (AMD EPYC, Intel Xeon).", "r²SCAN relaxation of the stack in the DFT code, 10 runs (380 atoms): 387 to 1,246 s each on 16 vCPUs (Intel Xeon)."]}